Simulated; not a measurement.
{"material": "amorphous TiO₂", "defect": "Mn in place of Ti", "method": "These results are calculated by density functional theory, in the hybrid HSE06 unless a key names another functional. The film is modelled by 6 periodic cells, with no surface, which were chosen from 8 for a low energy and a wide gap. First the learned potential PET-MAD-S 1.6 quenched them from the melt at about 50 K/ps, with springs to keep hot anions from pairing. r²SCAN then aged each by keeping whichever of over 100 local disturbances lowered it, and r²SCAN+rVV10 relaxed it to zero stress. Plain r²SCAN then relaxed its atoms once more. Each site is a random Ti atom of a cell. The film only relaxes about the defect, and isn't melted or annealed with it, so an impurity that was there during growth may be bonded otherwise. Our plane-wave PAW DFT code relaxed each charge at fixed volume and spin, first in r²SCAN (500 eV) from distorted starts and from the neighbouring charges' structures, and then in HSE06 (450 eV) from the best of those, at Γ. Spin–orbit coupling and zero-point motion are left out. Charged cells have Kumagai and Oba's correction, and vertical levels that of Gake et al., both in our own code, with the film's dielectric constants from perturbation theory in r²SCAN, at Γ in one to three of its cells.", "known_error": "In our tests, mostly on vacancies, H and main-group guests in oxides and nitrides, a site's thermodynamic level in HSE06 moved by 0.05 eV in VASP at the same structures (root mean square), by 0.2 in a cell four times as large, and by 0.2 with 60% more starts, which moved a mean of six sites by 0.1. Most hardly moved, and a few by 1 eV or more. Those starts moved HSE06's vertical levels by 0.4 eV, and formation energies in both HSE06 and r²SCAN by 0.2, apart from two sites in Si₃N₄. Where we compared them, HSE06's gaps of such cells lay from about 1.5 eV under measured ones (SiO₂ and AlN) to about 1 over (Nb₂O₅), so whether a level near an edge is in a real film's gap isn't settled.", "check_against_measurements": "In HSE06, eleven vertical levels in amorphous oxides were 0.9 eV from measured absorption, photoemission and detrapping energies (root mean square), which misses our bar of 0.6, though an absorption also has the attraction that these leave out. The error in a change was 1.2 eV, against 2.1 for predicting none. HSE06's thermodynamic levels in two silicate glasses failed against redox potentials in melts: under 80% of pairs were in order, and changes were worse than predicting none. A melt compensates each charge and these cells don't, and the errors follow the defect's charge, by about 1 eV for each unit.", "definitions": "A level is the Fermi level at which two relaxed charges are equal in energy, whatever barrier lies between them. A vertical level keeps the atoms of its first charge, and has no attraction between electron and hole. Each method's edges are its own highest filled and lowest empty levels of the same cell with nothing added. They can be tail states, and they and the film's own traps can lie on the miscoordinated atoms that a fast quench leaves. U is the level at which a charge gains an electron less that at which it loses one. It is given only at sites where every carrier is on or beside the defect, and the spin on the Mn changes in both steps with no bond between anions made or broken, so its mean needn't be the difference of the mean levels. A carrier counts as spread if under about half of it lies in a sphere of 15 atoms' volume. So small a cell can't hold a shallow, hydrogen-like state. A state with no unpaired electron is spin-restricted. Each method has its own state of each charge, which is the lowest that it found, except that one with a spread carrier has to be 0.7 eV lower to count, and one with a carrier trapped elsewhere 0.5 eV. Charges that weren't tried can be lower, as the film itself can trap further carriers. A bond is any contact within 0.45 Å of the covalent radii's sum that no third atom bridges at over 80°. Formation energies have the Fermi level at the method's own valence edge, and exchange atoms with δ-Mn and ω-Ti. They leave out what the glass itself gained, where undoing the defect shows a gain. If the Mn held all the change, its formal valence would be the charge plus 4. An atom's spin or share is that in its Voronoi cell.", "charges_tried": ["+1", "0", "−1", "−2"], "site": "3 of 6", "place_angstrom": [6.04, 1.59, 7.64], "bonds_of_the_Ti_that_was_there_in_r2scan": "O at 1.88, O at 1.88, O at 1.92, O at 2.00, O at 2.00, O at 2.09 Å", "the_host_cells_atoms_by_number_of_bonds_in_r2scan": {"O": {"2": 15, "3": 51, "4": 6}, "Ti": {"5": 11, "6": 23, "7": 2}}, "structure_before_relaxing_made_from_the_r2scan_host": {"lattice_angstrom": [[10.487, 0.106, 0.014], [0.114, 10.981, 0.241], [0.017, 0.239, 10.713]], "positions_angstrom": {"O1": [6.76, 10.45, 10.22], "O2": [5.53, 4.83, 2.28], "O3": [4.77, 5.55, 10.15], "O4": [4.25, 8.07, 8.54], "O5": [6.57, 1.28, 1.33], "O6": [2.35, 3.66, 6.35], "O7": [2.44, 10.53, 4.53], "O8": [7.01, 5.62, 9.1], "O9": [0.89, 9.74, 0.11], "O10": [2.96, 9.18, 2.09], "O11": [5.14, 6.14, 7.32], "O12": [2.54, 11.28, 7.85], "O13": [1.26, 11.02, 2.43], "O14": [10.51, 5.24, 1.99], "O15": [5.25, 8.4, 5.93], "O16": [8.03, 5.24, 6.68], "O17": [10.33, 3.77, 10.89], "O18": [1.51, 1.32, -0.18], "O19": [10.34, 4.93, 7.31], "O20": [3.52, 6.74, 1.22], "O21": [10.3, 7.32, 6.8], "O22": [0.78, 2.41, 7.95], "O23": [7.03, 9.34, 4.1], "O24": [3.74, 6.77, 4.85], "O25": [6.07, 3.58, 7.82], "O26": [4.7, 3.18, 0.64], "O27": [0.74, 2.7, 3.22], "O28": [9.84, 6.08, 9.46], "O29": [2.83, 9.12, 6.83], "O30": [0.33, 7.08, 0.6], "O31": [8.21, 10.33, 1.95], "O32": [8.21, 3.77, 2.57], "O33": [4.35, 1.87, 6.59], "O34": [9.52, 1.55, 1.7], "O35": [2.28, 6.34, 6.64], "O36": [9.49, 0.78, 10.05], "O37": [1.32, 7.17, 3.48], "O38": [3.7, 0.89, 0.93], "O39": [1.83, 5.41, 9.43], "O40": [3.73, 10.24, 10.18], "O41": [3.15, 4.97, 3.31], "O42": [10.23, 10.97, 6.58], "O43": [1.46, 1.49, 5.5], "O44": [0.58, 9.13, 5.17], "O45": [6.75, 1.93, 5.93], "O46": [3.51, 2.12, 3.72], "O47": [2.32, 4.02, 0.86], "O48": [6.95, 8.31, 8.52], "O49": [8.75, 9.08, 10.48], "O50": [0.47, 4.95, 4.96], "O51": [6.54, 6.06, 4.81], "O52": [5.69, 9.83, 1.75], "O53": [7.14, 3.56, 0.11], "O54": [5.52, 7.39, 3.0], "O55": [8.14, 7.61, 2.1], "O56": [1.34, 7.93, 8.83], "O57": [5.59, 1.83, 9.49], "O58": [9.43, 2.62, 5.8], "O59": [5.1, 4.12, 5.14], "O60": [5.49, 11.17, 4.68], "O61": [5.88, 7.73, 0.26], "O62": [5.42, 10.62, 7.65], "O63": [3.34, 3.02, 9.01], "O64": [6.24, 2.22, 3.41], "O65": [7.73, 0.83, 7.91], "O66": [9.6, 9.26, 8.29], "O67": [8.37, 7.79, 5.57], "O68": [8.86, 3.25, 8.81], "O69": [8.22, 0.63, 4.18], "O70": [10.38, 9.05, 2.5], "O71": [9.11, 6.4, 3.88], "O72": [7.87, 10.01, 6.6], "Ti73": [10.1, 7.09, 2.41], "Ti74": [6.88, 0.27, 3.06], "Ti75": [0.61, 5.41, 10.81], "Ti76": [2.98, 2.71, 10.76], "Ti77": [8.49, 1.1, 5.98], "Ti78": [5.48, 0.38, 0.22], "Ti79": [4.95, 5.67, 3.89], "Ti80": [7.42, 7.51, 3.91], "Ti81": [9.43, 6.11, 5.74], "Ti82": [3.8, 7.49, 6.71], "Ti83": [4.58, 8.16, 1.65], "Ti84": [1.9, 1.37, 3.67], "Ti85": [1.07, 6.27, 8.04], "Ti86": [3.83, 9.94, 8.34], "Ti87": [7.85, 9.9, 8.75], "Ti88": [0.51, 3.39, 6.18], "Ti89": [2.47, 10.56, 0.81], "Ti90": [1.44, 9.22, 3.44], "Ti91": [1.59, 10.61, 6.23], "Ti92": [5.01, 2.14, 4.78], "Ti93": [0.11, 8.61, 9.93], "Ti94": [6.15, 4.94, 6.49], "Ti95": [5.8, 7.1, 9.22], "Ti96": [2.7, 2.28, 7.46], "Ti97": [3.92, 4.97, 1.14], "Ti98": [9.79, -0.08, 1.13], "Ti99": [6.17, 9.84, 5.77], "Ti100": [9.58, 9.05, 6.4], "Ti101": [9.91, 3.35, 2.09], "Ti102": [5.78, 3.96, 9.72], "Ti103": [6.61, 3.27, 1.87], "Ti104": [2.11, 5.84, 4.5], "Ti105": [8.69, 4.97, 8.52], "Ti106": [7.34, 8.94, 0.95], "Ti107": [10.29, 2.3, 9.58], "Mn108": [6.04, 1.59, 7.64]}}, "gap_in_hse06_ev": 4.27, "gap_in_r2scan_ev": 3.01, "levels": [{"charges": "+1/0", "above_valence_edge_in_hse06_ev": 1.11, "below_conduction_edge_in_hse06_ev": 3.16, "above_valence_edge_in_r2scan_ev": 0.54, "notes_on_hse06": ["Here the spin changes on the atoms beside the Mn, and hardly on the Mn itself."]}, {"charges": "0/−1", "above_valence_edge_in_hse06_ev": 2.07, "below_conduction_edge_in_hse06_ev": 2.2, "above_valence_edge_in_r2scan_ev": 1.9}, {"charges": "−1/−2", "above_valence_edge_in_hse06_ev": 3.47, "below_conduction_edge_in_hse06_ev": 0.8, "above_valence_edge_in_r2scan_ev": 2.94}], "vertical_levels": [{"from_charge": "+1", "to_charge": "0", "above_valence_edge_in_hse06_ev": 2.29, "below_conduction_edge_in_hse06_ev": 1.97}, {"from_charge": "0", "to_charge": "+1", "above_valence_edge_in_hse06_ev": 0.06, "below_conduction_edge_in_hse06_ev": 4.21}, {"from_charge": "0", "to_charge": "−1", "above_valence_edge_in_hse06_ev": 3.43, "below_conduction_edge_in_hse06_ev": 0.84}, {"from_charge": "−1", "to_charge": "0", "above_valence_edge_in_hse06_ev": 0.76, "below_conduction_edge_in_hse06_ev": 3.51}, {"from_charge": "−2", "to_charge": "−1", "above_valence_edge_in_hse06_ev": 2.07, "below_conduction_edge_in_hse06_ev": 2.19}], "u_by_charge_in_hse06_ev": {"−1": 1.41}, "states_in_hse06": [{"charge": "+1", "unpaired_electrons": 2, "carriers": "on or beside the defect", "lowest_of_the_charges_tried_at_fermi_levels": "below 1.11 eV", "formation_energy_in_r2scan_ev": 3.59, "correction_included_in_hse06_ev": 0.02, "bonds_of_the_added_Mn": "O at 1.81, O at 1.86, O at 1.89, O at 1.90, O at 1.92, O at 1.98 Å", "atoms_with_most_spin": [{"atom": "Mn108", "spin": 2.88}, {"atom": "O65", "spin": -0.8, "from_the_added_atom_angstrom": 1.9, "bonds": "Mn at 1.92, Ti at 2.13, Ti at 2.34 Å"}, {"atom": "O72", "spin": -0.14, "from_the_added_atom_angstrom": 3.2, "bonds": "Ti at 1.94, Ti at 2.04, Ti at 2.11, Ti at 2.23 Å"}], "other_minima": [{"uncorrected_energy_over_this_in_hse06_ev": 0.1, "unpaired_electrons": 4}], "unpaired_electrons_tried_in_either_method": [0, 2, 4], "starts": {"HSE06": 2, "r²SCAN": 15}, "largest_force_ev_per_angstrom": 0.016, "relaxed_positions_of_atoms_that_moved_over_0.15_angstrom": {"O25": [6.17, 3.47, 7.75], "O41": [3.15, 4.96, 3.46], "O45": [6.69, 1.65, 5.92], "O72": [7.86, 10.12, 6.71], "Ti77": [8.56, 1.1, 5.8]}}, {"charge": "0", "unpaired_electrons": 3, "carriers": "on or beside the defect", "lowest_of_the_charges_tried_at_fermi_levels": "above 1.11 eV and below 2.07 eV", "formation_energy_in_r2scan_ev": 4.13, "bonds_of_the_added_Mn": "O at 1.80, O at 1.89, O at 1.90, O at 1.91, O at 1.91, O at 2.00 Å", "atoms_with_most_spin": [{"atom": "Mn108", "spin": 2.88}], "unpaired_electrons_tried_in_either_method": [1, 3], "starts": {"HSE06": 1, "r²SCAN": 9}, "largest_force_ev_per_angstrom": 0.016, "relaxed_positions_of_atoms_that_moved_over_0.15_angstrom": {"O25": [6.2, 3.49, 7.77], "O41": [3.13, 4.93, 3.5], "O45": [6.67, 1.71, 5.93]}}, {"charge": "−1", "unpaired_electrons": 4, "carriers": "on or beside the defect", "lowest_of_the_charges_tried_at_fermi_levels": "above 2.07 eV and below 3.47 eV", "formation_energy_in_r2scan_ev": 6.03, "correction_included_in_hse06_ev": 0.06, "bonds_of_the_added_Mn": "O at 1.82, O at 1.89, O at 1.93, O at 2.04, O at 2.08, O at 2.36 Å", "atoms_with_most_spin": [{"atom": "Mn108", "spin": 3.71}], "unpaired_electrons_tried_in_either_method": [0, 2, 4], "starts": {"HSE06": 1, "r²SCAN": 13}, "largest_force_ev_per_angstrom": 0.032, "relaxed_positions_of_atoms_that_moved_over_0.15_angstrom": {"O62": [5.34, 10.51, 7.59]}}, {"charge": "−2", "unpaired_electrons": 5, "carriers": "on or beside the defect", "lowest_of_the_charges_tried_at_fermi_levels": "above 3.47 eV", "formation_energy_in_r2scan_ev": 8.97, "correction_included_in_hse06_ev": 0.19, "bonds_of_the_added_Mn": "O at 1.99, O at 2.04, O at 2.14, O at 2.16, O at 2.17, O at 2.24 Å", "atoms_with_most_spin": [{"atom": "Mn108", "spin": 4.52}], "other_minima": [{"uncorrected_energy_over_this_in_hse06_ev": 0.24, "unpaired_electrons": 3, "carriers": "some trapped elsewhere in the film"}], "unpaired_electrons_tried_in_either_method": [1, 3, 5], "starts": {"HSE06": 2, "r²SCAN": 13}, "largest_force_ev_per_angstrom": 0.017, "relaxed_positions_of_atoms_that_moved_over_0.15_angstrom": {"O25": [6.05, 3.73, 7.87], "O57": [5.59, 1.93, 9.67], "O62": [5.3, 10.5, 7.58], "O65": [7.96, 0.75, 7.93]}}]}